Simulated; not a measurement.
{"formula": "LaAu2Al4Ge", "space_group": "P4/nmm", "property": "electric field gradients and quadrupole couplings", "method": {"name": "r²SCAN", "program": "dft", "known_error": "These runs use's own PAW data, which differ from the ground state's."}, "notes": ["The gradients are for atoms at rest. Vzz is the tensor's principal value of largest size. A coupling is the size of eQVzz/h, for the isotope's tabulated quadrupole moment Q (Stone, IAEA, INDC(NDS)-0833, 2021). A site's number counts its element's sites in the structure's order.", "Spin–orbit coupling is left out, which can move the gradients at and beside Au. In our tests it moved some heavy elements' by next to nothing, and Bi's in Bi₂Se₃ by over half."], "caution": "Some of these results are doubtful; see the notes after them.", "structure": {"origin_choice": 2, "cell": {"a": 6.13, "c": 8.302}, "sites": [["La", "2a", 0.75, 0.25, 0], ["Au", "2b", 0.75, 0.25, 0.5], ["Au", "2c", 0.25, 0.25, 0.1577], ["Al", "8j", 0.0032, 0.0032, 0.3264], ["Ge", "2c", 0.25, 0.25, 0.8501]], "relaxed_in": "r²SCAN", "starting_structure": "a guess, made by putting other elements into another crystal's structure, and relaxing or resizing it with learned potentials"}, "values": {"sites": {"La": {"Vzz_1e21_V_per_m2": 9.78, "asymmetry": 0.0, "isotope": "139La", "quadrupole_coupling_size_MHz": 48.7, "highest_NQR_line_MHz": 10.4}, "Au1": {"Vzz_1e21_V_per_m2": 8.22, "asymmetry": 0.0, "Vzz_axis": "along c", "isotope": "197Au", "quadrupole_coupling_size_MHz": 109, "highest_NQR_line_MHz": 54.4}, "Au2": {"Vzz_1e21_V_per_m2": 4.3, "asymmetry": 0.0, "Vzz_axis": "along c (towards a neighbouring Ge)", "isotope": "197Au", "quadrupole_coupling_size_MHz": 56.8, "highest_NQR_line_MHz": 28.4}, "Al": {"Vzz_1e21_V_per_m2": 1.89, "asymmetry": 0.5, "isotope": "27Al", "quadrupole_coupling_size_MHz": 6.71, "highest_NQR_line_MHz": 1.93}, "Ge": {"Vzz_1e21_V_per_m2": -1.1, "asymmetry": 0.0, "isotope": "73Ge", "quadrupole_coupling_size_MHz": 5.22, "highest_NQR_line_MHz": 0.87}}}, "ground_state": {"method": "r²SCAN", "program": "dft", "energy_above_hull_meV_per_atom": 0, "magnetic_order": "none"}, "notes_on_the_results": {"notes": ["At Au2, a coarser mesh of k-points changes the gradient by 10%.", "By Löwdin's projections in the DFT code, Au1's d orbitals hold 9.48 electrons, and dxy + dx²−y² − (dxz + dyz)/2 − dz² is −0.02, with z along the axis of Vzz; Au2's d orbitals hold 9.51 electrons, and dxy + dx²−y² − (dxz + dyz)/2 − dz² is 0.00, with z along the axis of Vzz. These counts move charge from anions to cations, so they compare only between sites with like neighbours, and to about 0.03 electron. A positive imbalance makes Vzz more positive, but uneven p orbitals, which aren't counted, often outweigh it.", "The gradient at Au1 and Au2 is less sure than the known error says. Those of linear gold(I) were 11 to 38% too small, and those of square-planar gold(III) up to 1.9 mm/s off, most of all where the measured one is near zero.", "At La, Al and Ge, a coarser mesh of k-points may change the gradient by up to a quarter, or by 0.04 × 10²¹ V/m² where it is small."]}, "run_times": {"this_property": ["r²SCAN single point with electric field gradients (16 atoms, 640 k-points): 46 s on 4 vCPUs (Intel Xeon).", "r²SCAN single point with electric field gradients on a coarser k-mesh as a check (16 atoms, 256 k-points): 36 s on 4 vCPUs (Intel Xeon).", "r²SCAN single point (16 atoms, 256 k-points): 35 s on 4 vCPUs (AMD EPYC).", "Together these used 7.8 vCPU-minutes."]}}